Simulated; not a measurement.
{"formula": "HgCd2O3", "space_group": "R-3m", "property": "point defect", "of": {"defect": "Li on Hg's site"}, "method": {"name": "DD-RSH-CAM supercell at one k-point, with the atoms held where r²SCAN left them after a search in PBEsol, and corrected for its size", "program": "VASP 6.6.1, with our DFT code for the band gap and the permittivities, and pydefect 0.10.1 for the correction", "known_error": "Four deep acceptors' levels were 0.4 to 1.2 eV deeper than measured."}, "notes": ["Charges from +1 to −1 were calculated, in a supercell of 54 atoms whose images lie 10.3 Å apart. There, at one mean-value k-point, away from Γ, VASP relaxed nine defect structures with PBEsol, and then, with r²SCAN, the best at each charge that the defect held. A relaxation stops, often at its first step in the second functional, once it is predicted to gain under 4 meV more in the first or 8 meV in the second, and that gain is counted. One that runs out of steps may have up to 50 meV left. The size correction (after Kumagai and Oba) uses a static permittivity of 11.8 to 12.6 by axis.", "This Li has no valence electron left to give once the defect's charge is −1, so at +1 the further holes are on the host's atoms. Only the nearest neighbours are listed, so longer bonds may be left out.", "The remaining notes are on the crystal's structure and ground state.", "The gap of an oxide of Zn, Cd, In or tetravalent Sn in r²SCAN is often half the real one."], "caution": "Some of these results are doubtful; see the notes after them.", "values": {"host_band_gap_eV": 1.99, "stable_charges": [1, 0, -1], "further_charges_may_be_stable": true, "transition_levels": [{"charges": "+1/0", "above_valence_band_eV": 0.91, "below_conduction_band_eV": 1.09}, {"charges": "0/-1", "above_valence_band_eV": 1.02, "below_conduction_band_eV": 0.97}]}, "structure": {"cell": {"a": 3.42, "c": 26.827}, "sites": [["Hg", "3a", 0, 0, 0], ["Cd", "6c", 0, 0, 0.2161], ["O", "3b", 0, 0, 0.5], ["O", "6c", 0, 0, 0.0736]], "relaxed_in": "r²SCAN", "starting_structure": "a calculated one from the Alexandria database"}, "ground_state": {"method": "r²SCAN", "program": "our DFT code", "energy_above_hull_meV_per_atom": 7, "magnetic_order": "none"}, "notes_on_the_results": {"notes": ["VASP then ran DD-RSH-CAM on three of the defect's structures and on the perfect cell, with the atoms held. Those are the states that were stable in r²SCAN or might become so, and the hybrid hasn't tested any other charge. The valence-band top is the perfect cell's highest level, moved by r²SCAN's step from its k-point to the true top, and the gap of 2.0 eV is DD-RSH-CAM's by our DFT code. These values leave out spin–orbit coupling, which widens the ground state's gap by 0.03 eV. DD-RSH-CAM's share of exact exchange falls from 100% at short range to 18% at long range, which is the inverse of the crystal's electronic permittivity, and is half way between at 0.4 Å.", "As the Fermi level rises through the gap, the defect's charge goes from +1 to 0, then −1. (+1/0) lies 0.91 eV above the valence-band top and 1.09 eV below the conduction-band bottom. (0/−1) lies 1.02 eV above the valence-band top and 0.97 eV below the conduction-band bottom.", "Counting from the valence-band top, the study from r²SCAN's energies, in HSE06's gap of 1.3 eV, has (0/−1) at 0.40 eV. That puts (0/−1) 0.91 eV below HSE06's conduction-band bottom. That study's energy at a charge of 0 isn't plain r²SCAN's, whose self-interaction tends to spread a carrier. The trapped hole's energy is taken from its orbital, as calculated in the same structure without that carrier.", "At a charge of −1, it has 2 O at 1.82 Å, where Hg had 2 O at 1.98 Å. At a charge of 0, with one unpaired electron and 68% of the atoms' spin on one O, it has 2 O at 1.79 to 1.90 Å, where Hg had 2 O at 1.98 Å. At a charge of +1, it has 2 O at 1.76 to 1.87 Å, where Hg had 2 O at 1.98 Å, and 2 O atoms have moved 0.9 to 1.2 Å off their sites, and two O have formed a bond of 1.52 Å.", "At a charge of 0, DD-RSH-CAM leaves a force of 1.2 eV/Å, net of any in the perfect cell, on an atom, so that state might gain up to some tenths of an eV by relaxing. With self-interaction taken out, the study in r²SCAN traps a hole 0.40 eV from the valence-band top, at a charge of 0. Methods can differ by half an eV or more on such a carrier, even on one structure.", "No starting structure put a second hole into the first one's distortion, so a state with two may lie lower than any here, which would deepen its level or add one.", "The charge 0 is stable by only 0.05 eV, which is within this method's error, so it may not be stable at all. In our tests on nine oxides of Zn, Cd or main-group metals, DD-RSH-CAM's gap was always wider than the measured one, by 0.7 eV on average. So this gap may be too wide, and levels may lie nearer one edge or both than is given."]}, "run_times": {"this_property": ["Our DFT code, r²SCAN DFPT permittivity and Born charges with their ground state (6 atoms, 512 k-points, 1,352-point k-mesh for the density and further k-points of its own for the field's response): 2.0 min on 16 vCPUs (AMD EPYC).", "Our DFT code, RPA@r²SCAN dielectric matrix at one q-point with its ground state (6 atoms, 16 k-points, 813 empty bands, 150 eV screening cutoff): 11 s on 4 vCPUs (AMD EPYC).", "Our DFT code, DD-RSH-CAM single point (6 atoms, 169 k-points): 32 s on 16 vCPUs (AMD EPYC).", "Our DFT code, DD-RSH-CAM's screened stand-in single point with band energies, 2 runs (6 atoms, 169 k-points): 43 s (bands at 1 k-point) and 56 s (bands at 3 k-points) on 16 vCPUs (AMD EPYC).", "Our DFT code, r²SCAN single point (6 atoms, 98 k-points): 15 s on 4 vCPUs (Intel Xeon).", "Our DFT code, HSE06 single point with band energies, 2 runs (6 atoms, 169 k-points): 24 s (bands at 1 k-point) and 40 s (bands at 3 k-points) on 16 vCPUs (AMD EPYC).", "Our DFT code, r²SCAN single point with band energies (6 atoms, 432 k-points, bands at 4 k-points): 6 s on 4 vCPUs (AMD EPYC).", "Our DFT code, r²SCAN DFPT Γ-point phonons, permittivity and Born charges with their ground state (6 atoms, 512 k-points, 1,352-point k-mesh for the density and further k-points of its own for the field's response): 15 min on 4 vCPUs (Intel Xeon Platinum 8488C).", "pydefect, finite-size charge corrections, 13 runs: 2 to 3 s each on 4 vCPUs, summing to 27 s.", "Its runs, timed or not, include those on the perfect crystal, and the semilocal search for the defect's structures."]}}